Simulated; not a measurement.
{"formula": "Bi6SeO12", "space_group": "R-3", "property": "electric field gradients and quadrupole couplings", "method": {"name": "r²SCAN", "program": "dft", "known_error": "In our tests on 74 crystals, 83 quadrupole couplings of various elements lay typically 10% from the measured ones, and within 25% four times in five, though small ones can be far off."}, "notes": ["The gradients are for atoms at rest. Vzz is the tensor's principal value of largest size. A coupling is the size of eQVzz/h, for the isotope's tabulated quadrupole moment Q (Stone, IAEA, INDC(NDS)-0833, 2021, and for Bi arXiv:2503.19488). A site's number counts its element's sites in the structure's order. The gradients are calculated with harder PAW data than usual, which can change the gradients at elements other than Bi by about a tenth.", "Spin–orbit coupling is left out, which can move the gradients at and beside Bi. In our tests it moved some heavy elements' by next to nothing, and Bi's in Bi₂Se₃ by over half.", "The remaining notes are on the crystal's structure and ground state.", "With spin–orbit coupling a gap in r²SCAN is usually too narrow, so it needn't be nearer the real one than the gap without."], "caution": "Some of these results are doubtful; see the notes after them.", "values": {"sites": {"Bi": {"Vzz_1e21_V_per_m2": -27.6, "asymmetry": 0.87, "Vzz_axis": "at right angles to c", "isotope": "209Bi", "quadrupole_coupling_size_MHz": 282, "highest_NQR_line_MHz": 44.0}, "Se": {"Vzz_1e21_V_per_m2": -0.025, "asymmetry": 0.0}, "O1": {"Vzz_1e21_V_per_m2": 16.1, "asymmetry": 0.25, "isotope": "17O", "quadrupole_coupling_size_MHz": 9.95, "highest_NQR_line_MHz": 2.95}, "O2": {"Vzz_1e21_V_per_m2": -5.8, "asymmetry": 0.62, "isotope": "17O", "quadrupole_coupling_size_MHz": 3.59, "highest_NQR_line_MHz": 1.01}}}, "structure": {"cell": {"a": 10.412, "c": 9.186}, "sites": [["Bi", "18f", 0.0471, 0.2372, 0.6597], ["Se", "3a", 0, 0, 0], ["O", "18f", 0.0363, 0.161, 0.8894], ["O", "18f", 0.0399, 0.203, 0.3922]], "relaxed_in": "r²SCAN", "starting_structure": "a calculated one from the Alexandria database"}, "ground_state": {"method": "r²SCAN", "program": "dft", "energy_above_hull_meV_per_atom": 103, "magnetic_order": "none"}, "notes_on_the_results": {"notes": ["By Löwdin's projections, Bi's p orbital along the axis of Vzz holds 0.62 electrons, and the two across it 0.52 each on average. These counts move charge from anions to cations, so they compare only between sites with like neighbours, and to about 0.03 electron. In our tests an imbalance of under 0.2 electron followed the gradient poorly.", "Where the asymmetry is near 1, Vzz's sign and axis say little.", "The remaining notes are on the crystal's structure and ground state.", "Without spin–orbit coupling, a wide gap in r²SCAN of an oxide of Bi is typically within about 10% of the measured edge of absorption."]}, "run_times": {"this_property": ["r²SCAN single point with electric field gradients (19 atoms, 144 k-points, 800 eV cutoff): 59 s on 4 vCPUs (Intel Xeon).", "r²SCAN single point (19 atoms, 144 k-points): 26 s on 4 vCPUs (AMD EPYC).", "Together these used 5.7 vCPU-minutes."]}}